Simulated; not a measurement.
{"formula": "Y2Rh2Zn3", "space_group": "C2/m", "property": "electric field gradients and quadrupole couplings", "method": {"name": "r²SCAN", "program": "dft", "known_error": "In our tests on 74 crystals, 83 quadrupole couplings of various elements lay typically 10% from the measured ones, and within 25% four times in five, though small ones can be far off."}, "notes": ["The gradients are for atoms at rest. Vzz is the tensor's principal value of largest size. A coupling is the size of eQVzz/h, for the isotope's tabulated quadrupole moment Q (Stone, IAEA, INDC(NDS)-0833, 2021). A site's number counts its element's sites in the structure's order."], "caution": "Some of these results are doubtful; see the notes after them.", "structure": {"cell": {"a": 9.599, "b": 4.071, "c": 7.028, "beta": 111.5}, "sites": [["Y", "4i", 0.3554, 0, 0.2313], ["Rh", "4i", 0.3635, 0, 0.8032], ["Zn", "2a", 0, 0, 0], ["Zn", "4i", 0.1359, 0, 0.4434]], "relaxed_in": "r²SCAN", "starting_structure": "a calculated one from the Alexandria database"}, "values": {"sites": {"Y": {"Vzz_1e21_V_per_m2": -5.12, "asymmetry": 0.08}, "Rh": {"Vzz_1e21_V_per_m2": 11.5, "asymmetry": 0.83}, "Zn1": {"Vzz_1e21_V_per_m2": 8.97, "asymmetry": 0.41, "Vzz_axis": "at 88° to its shortest bond (to Rh)", "isotope": "67Zn", "quadrupole_coupling_size_MHz": 26.5, "highest_NQR_line_MHz": 7.71}, "Zn2": {"Vzz_1e21_V_per_m2": -3.79, "asymmetry": 0.71, "Vzz_axis": "towards a neighbouring Zn", "isotope": "67Zn", "quadrupole_coupling_size_MHz": 11.2, "highest_NQR_line_MHz": 3.1}}}, "ground_state": {"method": "r²SCAN", "program": "dft", "energy_above_hull_meV_per_atom": 18, "magnetic_order": "none"}, "notes_on_the_results": {"notes": ["At Y and Rh, a coarser mesh of k-points may change the gradient by up to a quarter, or by 0.04 × 10²¹ V/m² where it is small.", "Where the asymmetry is near 1, Vzz's sign and axis say little."]}, "run_times": {"this_property": ["r²SCAN single point with electric field gradients, 2 runs (7 atoms): 19 s (1,470 k-points) and 35 s (3,159 k-points) on 16 vCPUs (AMD EPYC)."]}}